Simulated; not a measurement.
{"formula": "MoO3", "space_group": "P6/mmm", "property": "phonon spectrum", "method": {"name": "harmonic phonons by finite displacements in r²SCAN", "program": "Our DFT code for the forces and phonopy 4.13 for the interpolation, with our own scripts for the force constants and sums", "known_error": "In our tests of r²SCAN, 11 of 136 crystals with a measured structure had an imaginary mode, and in 7 crystals whose lowest mode was at 20i to 73i cm⁻¹, VASP's lay within 9 cm⁻¹ of it."}, "notes": ["The force constants are from frozen waves at 6 distinct wavevectors, on a superlattice that is at least 14 Å across.", "The zone's boundary is listed only where a wave doubles the cell.", "The dispersion's lines are in the reciprocal axes of the conventional cell, and run from Γ up to the wave that doubles the primitive cell. A point with * is interpolated, which is least sure for the lowest branches, and can make a real mode imaginary. Without the LO–TO splitting, its longitudinal modes may be too low at ζ = 0, and any interpolated point is less sure.", "A negative frequency is an imaginary one."], "caution": "Some of these results are doubtful; see the notes after them.", "values": {"has_imaginary_modes": true, "most_imaginary_frequency_cm-1": -463, "most_imaginary_at": "Γ", "highest_frequency_cm-1": 985, "optical_frequencies_at_gamma_cm-1": [-463, -395, -395, -341, -341, -337, 80, 133, 133, 204, 204, 247, 288, 288, 323, 323, 327, 327, 332, 390, 435, 435, 443, 443, 451, 480, 497, 521, 535, 535, 568, 922, 922], "frequencies_at_zone_boundary_cm-1": {"M": [-420, -378, -366, -326, 14, 69, 146, 160, 167, 174, 193, 209, 224, 239, 267, 268, 285, 292, 307, 310, 326, 371, 375, 403, 437, 442, 456, 479, 491, 502, 509, 546, 572, 850, 910, 926], "A": [-307, -307, -253, -253, -252, -68, -35, -35, 104, 104, 257, 257, 271, 320, 324, 324, 326, 326, 356, 365, 374, 374, 403, 403, 408, 437, 438, 438, 450, 452, 471, 505, 505, 928, 982, 982], "L": [-290, -228, -103, -51, 127, 146, 148, 158, 162, 164, 165, 221, 233, 263, 272, 309, 324, 375, 376, 382, 391, 396, 401, 415, 424, 434, 440, 447, 447, 451, 476, 499, 501, 951, 972, 984]}, "dispersion_cm-1": {"(ζ, 0, 0)": {"ζ = 0": [-463, -395, -395, -341, -341, -337, 0, 0, 0, 80, 133, 133, 204, 204, 247, 288, 288, 323, 323, 327, 327, 332, 390, 435, 435, 443, 443, 451, 480, 497, 521, 535, 535, 568, 922, 922], "ζ = 1/4*": [-445, -381, -350, -333, -238, 47, 49, 117, 130, 137, 160, 185, 195, 214, 242, 286, 294, 299, 307, 319, 319, 326, 397, 418, 438, 438, 456, 464, 491, 506, 515, 522, 576, 611, 927, 957], "ζ = 1/2": [-420, -378, -366, -326, 14, 69, 146, 160, 167, 174, 193, 209, 224, 239, 267, 268, 285, 292, 307, 310, 326, 371, 375, 403, 437, 442, 456, 479, 491, 502, 509, 546, 572, 850, 910, 926]}, "(ζ, ζ, 0)": {"ζ = 0": [-463, -395, -395, -341, -341, -337, 0, 0, 0, 80, 133, 133, 204, 204, 247, 288, 288, 323, 323, 327, 327, 332, 390, 435, 435, 443, 443, 451, 480, 497, 521, 535, 535, 568, 922, 922], "ζ = 1/3*": [-394, -394, -321, -123, 107, 107, 120, 120, 159, 177, 177, 186, 212, 228, 228, 255, 296, 301, 304, 304, 321, 321, 397, 397, 445, 445, 445, 491, 491, 492, 514, 558, 558, 892, 892, 929], "ζ = 1/2": [-420, -378, -366, -326, 14, 69, 146, 160, 167, 174, 193, 209, 224, 239, 267, 268, 285, 292, 307, 310, 326, 371, 375, 403, 437, 442, 456, 479, 491, 502, 509, 546, 572, 850, 910, 926]}, "(0, 0, ζ)": {"ζ = 0": [-463, -395, -395, -341, -341, -337, 0, 0, 0, 80, 133, 133, 204, 204, 247, 288, 288, 323, 323, 327, 327, 332, 390, 435, 435, 443, 443, 451, 480, 497, 521, 535, 535, 568, 922, 922], "ζ = 1/4": [-342, -342, -280, -138, -138, 72, 72, 148, 162, 162, 198, 212, 226, 226, 256, 256, 326, 326, 353, 392, 392, 408, 419, 430, 430, 432, 432, 448, 466, 476, 500, 521, 521, 900, 958, 958], "ζ = 1/2": [-307, -307, -253, -253, -252, -68, -35, -35, 104, 104, 257, 257, 271, 320, 324, 324, 326, 326, 356, 365, 374, 374, 403, 403, 408, 437, 438, 438, 450, 452, 471, 505, 505, 928, 982, 982]}}, "density_of_states": {"bin_width_cm-1": 50, "percent_of_modes": [1, 3, 5, 8, 7, 6, 10, 8, 14, 8, 6, 1, 0, 0, 0, 0, 0, 0, 3, 4], "percent_imaginary": 13.3}, "mean_frequency_cm-1": null, "zero_point_energy_meV_per_atom": null, "vibrational_entropy_J_per_K_mol_atoms": null, "isochoric_heat_capacity_J_per_K_mol_atoms": null}, "measured": ["Measured on MoO3 (α, orthorhombic, Pnma): highest zone-centre phonon 995 cm⁻¹ (powder, Raman-active modes only, Raman scattering)."], "structure": {"cell": {"a": 7.375, "c": 3.79}, "sites": [["Mo", "3f", 0.5, 0, 0], ["O", "3g", 0.5, 0, 0.5], ["O", "6l", 0.2149, 0.4298, 0]], "relaxed_in": "r²SCAN", "starting_structure": "a calculated one from the Alexandria database"}, "ground_state": {"method": "r²SCAN", "program": "our DFT code", "energy_above_hull_meV_per_atom": 111, "magnetic_order": "none"}, "notes_on_the_results": {"notes": ["With so small a gap the electrons are smeared by 0.15 eV, as a metal's are, which can put some of them across it.", "The band gap in r²SCAN is too small for Born charges, so the LO–TO splitting is left out near Γ, and the top of each band of modes may be too low. So may the highest frequency, and any gap between the bands may be too wide or not be real.", "There are imaginary modes at 6 of the 6 wavevectors that were calculated. The lowest calculated mode is 463i cm⁻¹ at Γ. It has 68% of its kinetic energy on O and 32% on Mo, and moves the atoms mostly along c. O moves furthest. So the crystal would distort at 0 K.", "The sums over the modes don't count as values, since they need every mode to be real. With every imaginary mode, which is 13.3% of all, taken as a real one of the same size, the sums over the zone give a mean frequency of 368 cm⁻¹, a zero-point energy of 68.5 meV per atom, and at 298 K an entropy of 18.3 and a heat capacity of 19.0 J/(K·mol of atoms).", "The remaining notes are on the crystal's structure and ground state.", "The crystal lies 111 meV per atom above another structure of this formula, one from the Materials Project in space group P2_1/c.", "Another structure of this formula, a measured one (COD 9014987) in space group Pnma, lies 83 meV per atom below the crystal.", "In r²SCAN, a gap as narrow as this crystal's is often half the real one, or less."]}, "run_times": {"this_property": ["Our DFT code, r²SCAN single point (12 atoms, 768 k-points): 45 s on 4 vCPUs (Intel Xeon).", "Our DFT code, r²SCAN single point, 30 runs: from 17 s (12 atoms, 768 k-points) to 6.0 min (48 atoms, 192 k-points) on 16 vCPUs, summing to 57 min.", "phonopy, phonon spectrum and thermal properties from given force constants (12 atoms): 2 s on 4 vCPUs (AMD EPYC).", "phonopy, phonon density of states from given force constants (12 atoms): 2 s on 4 vCPUs (AMD EPYC).", "phonopy, phonon dispersion from given force constants (12 atoms): 2 s on 4 vCPUs (AMD EPYC).", "Together these used 15 vCPU-hours."]}}